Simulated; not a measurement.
{"series": "Ions by the loss of CO from MCl(CO)4, in the gas", "what_changes": "the central atom, M", "about": "These values are gathered from the members' own records, and the series may have further members that aren't given here. A pair of members is compared in the methods that have both. The methods disagree on it if two put it in opposite orders, each by more than any stated margin, and it's otherwise too close to tell if one is within that margin. Signs are counted likewise. A percentage is null where the mean size is within the margin. Agreement between methods doesn't show that they're right.", "quantities": [{"quantity": "the threshold at 0 K of dissociative ionisation, in eV", "methods_and_checks": ["A threshold is the least energy that an electron has to bring for the parts at rest, with no barrier or resonance calculated, and a negative one means that the step gives out energy. Single points in PySCF, in a triple-zeta basis with diffuse functions (quadruple zeta for CCSD(T)), on ωB97X-D3(BJ) structures, with a shared spin–orbit shift and, unless the value is vertical, zero-point energy. A member may never have been made. Each ion has the lowest form that any start reached. Other isomers weren't searched for, and may lie lower. The check that follows covers only the members that are marked as within it. On 16 measured thresholds of dissociative ionisation (of halomethanes, three hydrides and three carbonyls), ωB97M-V is off by a mean of 0.25 eV (2.1%), which passes the limit of 3% that was set beforehand, as do its trends."], "members": [{"member": "e⁻ + MoCl(CO)4 → MoCl(CO)3⁺ + CO + 2 e⁻", "note": "ωB97M-V lies 0.46 eV outside the other functionals' range for this value, so the main value is unsure. In smaller compounds of transition metals where it did so, CCSD(T) usually lay towards the others.", "ωB97M-V": 9.09, "PBE0-D3(BJ)": 9.56, "r²SCAN-D4": 9.69, "B2GP-PLYP-D3(BJ)": 9.6}, {"member": "e⁻ + MnCl(CO)4 → MnCl(CO)3⁺ + CO + 2 e⁻", "note": "ωB97M-V lies 0.59 eV outside the other functionals' range for this value, so the main value is unsure. In smaller compounds of transition metals where it did so, CCSD(T) usually lay towards the others.", "ωB97M-V": 7.64, "PBE0-D3(BJ)": 8.24, "r²SCAN-D4": 9.47, "B2GP-PLYP-D3(BJ)": 8.88}, {"member": "e⁻ + FeCl(CO)4 → FeCl(CO)3⁺ + CO + 2 e⁻", "note": "ωB97M-V lies 0.52 eV outside the other functionals' range for this value, so the main value is unsure. In smaller compounds of transition metals where it did so, CCSD(T) usually lay towards the others.", "ωB97M-V": 8.26, "PBE0-D3(BJ)": 8.78, "r²SCAN-D4": 9.83, "B2GP-PLYP-D3(BJ)": 9.54}, {"member": "e⁻ + RuCl(CO)4 → RuCl(CO)3⁺ + CO + 2 e⁻", "ωB97M-V": 8.95, "PBE0-D3(BJ)": 9.17, "r²SCAN-D4": 9.24, "B2GP-PLYP-D3(BJ)": 9.22}], "agreement": {"margin": 0.05, "all methods": {"on_each_member's_sign": {"agree": 4, "disagree": 0}, "on_each_pair's_order": {"agree": 3, "disagree": 3}}, "PBE0-D3(BJ) against ωB97M-V": {"on_each_member's_sign": {"agree": 4, "disagree": 0}, "on_each_pair's_order": {"agree": 6, "disagree": 0}, "mean_difference": 0.453, "mean_absolute_difference_as_percent_of_the_mean_size": 5.3, "mean_absolute_difference_in_changes_between_members_as_percent_of_their_mean_size": 23.6}, "r²SCAN-D4 against ωB97M-V": {"on_each_member's_sign": {"agree": 4, "disagree": 0}, "on_each_pair's_order": {"agree": 3, "disagree": 3}, "mean_difference": 1.07, "mean_absolute_difference_as_percent_of_the_mean_size": 12.6, "mean_absolute_difference_in_changes_between_members_as_percent_of_their_mean_size": 110.9}, "B2GP-PLYP-D3(BJ) against ωB97M-V": {"on_each_member's_sign": {"agree": 4, "disagree": 0}, "on_each_pair's_order": {"agree": 5, "disagree": 1}, "mean_difference": 0.825, "mean_absolute_difference_as_percent_of_the_mean_size": 9.7, "mean_absolute_difference_in_changes_between_members_as_percent_of_their_mean_size": 74.6}}}, {"quantity": "the threshold at 0 K of dissociative attachment, with the electron on what remains, in eV", "methods_and_checks": ["A threshold is the least energy that an electron has to bring for the parts at rest, with no barrier or resonance calculated, and a negative one means that the step gives out energy. Single points in PySCF, in a triple-zeta basis with diffuse functions (quadruple zeta for CCSD(T)), on ωB97X-D3(BJ) structures, with a shared spin–orbit shift and, unless the value is vertical, zero-point energy. A member may never have been made. Each ion has the lowest form that any start reached. Other isomers weren't searched for, and may lie lower. Thresholds of attachment aren't checked against measurements."], "members": [{"member": "e⁻ + MoCl(CO)4 → MoCl(CO)3⁻ + CO", "ωB97M-V": -2.26, "PBE0-D3(BJ)": -2.32, "r²SCAN-D4": -2.34, "B2GP-PLYP-D3(BJ)": -2.61}, {"member": "e⁻ + MnCl(CO)4 → MnCl(CO)3⁻ + CO", "note": "The double hybrid lies 0.84 eV outside the other functionals' range for this value. Either side may be wrong, as where one determinant describes a species badly. In the reference determinant of B2GP-PLYP-D3(BJ), MnCl(CO)3⁻ is a mixture of spins (⟨S²⟩ is 1.74, against 0.75 for a pure doublet), which makes B2GP-PLYP-D3(BJ) less sure.", "ωB97M-V": -1.01, "PBE0-D3(BJ)": -1.11, "r²SCAN-D4": -1.18, "B2GP-PLYP-D3(BJ)": -0.17}, {"member": "e⁻ + FeCl(CO)4 → FeCl(CO)3⁻ + CO", "note": "The double hybrid lies 0.91 eV outside the other functionals' range for this value. Either side may be wrong, as where one determinant describes a species badly. In the reference determinant of B2GP-PLYP-D3(BJ), FeCl(CO)3⁻ is a mixture of spins (⟨S²⟩ is 3.06, against 2.00 for a pure triplet), which makes B2GP-PLYP-D3(BJ) less sure.", "ωB97M-V": -1.64, "PBE0-D3(BJ)": -1.7, "r²SCAN-D4": -1.72, "B2GP-PLYP-D3(BJ)": -0.73}, {"member": "e⁻ + RuCl(CO)4 → RuCl(CO)3⁻ + CO", "ωB97M-V": -1.67, "PBE0-D3(BJ)": -1.64, "r²SCAN-D4": -1.7, "B2GP-PLYP-D3(BJ)": -2.06}], "agreement": {"margin": 0.05, "all methods": {"on_each_member's_sign": {"agree": 4, "disagree": 0}, "on_each_pair's_order": {"agree": 5, "disagree": 1}}, "PBE0-D3(BJ) against ωB97M-V": {"on_each_member's_sign": {"agree": 4, "disagree": 0}, "on_each_pair's_order": {"agree": 5, "disagree": 0, "too_close_to_tell": 1}, "mean_difference": -0.0475, "mean_absolute_difference_as_percent_of_the_mean_size": 3.8, "mean_absolute_difference_in_changes_between_members_as_percent_of_their_mean_size": 10.3}, "r²SCAN-D4 against ωB97M-V": {"on_each_member's_sign": {"agree": 4, "disagree": 0}, "on_each_pair's_order": {"agree": 5, "disagree": 0, "too_close_to_tell": 1}, "mean_difference": -0.09, "mean_absolute_difference_as_percent_of_the_mean_size": 5.5, "mean_absolute_difference_in_changes_between_members_as_percent_of_their_mean_size": 11.1}, "B2GP-PLYP-D3(BJ) against ωB97M-V": {"on_each_member's_sign": {"agree": 4, "disagree": 0}, "on_each_pair's_order": {"agree": 5, "disagree": 0, "too_close_to_tell": 1}, "mean_difference": 0.252, "mean_absolute_difference_as_percent_of_the_mean_size": 37.8, "mean_absolute_difference_in_changes_between_members_as_percent_of_their_mean_size": 134.7}}}]}